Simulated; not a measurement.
{"formula": "Ca3Pt4In7", "space_group": "C2/m", "property": "orbital make-up of the electronic states", "method": {"name": "r²SCAN, with Löwdin's projections of the states", "program": "our DFT code", "known_error": "In our tests on 61 crystals, our DFT code and VASP agreed within 0.05 eV on a centre and 1 point on a share nine times in ten, but another choice of orbitals often changes a share by 10 to 60% of itself, and typically moves a centre by 0.1 eV, or by 0.3 for an early metal's d and 0.7 for a metal's p."}, "notes": ["Our DFT code projects the states on free atoms' orbitals, made orthogonal by Löwdin's method, and our own script averages over energy, so counts and shares are approximate.", "A shell's centre is the mean energy of the middle 80% of its filled states, over all its element's atoms, and its marks are the means around their 10% and 90% points. Its count includes its share of the bonds, so a formally empty shell has one too.", "Energies are from the Fermi level, and states are counted down to −12 eV, or −17 for In 5s and In 5p. A shell may have gaps between its marks, so its centre is a mean and needn't be a level. Weight in a distant band can pull a mark far out, and the centre too.", "Densities of states are of both spins, and are converged to about 5%, except beside narrow peaks and in dips. Those at the Fermi level are averaged over about 0.1 eV, so beside a steep edge they take in its tail.", "The rest of the states lies in shells that aren't named, such as most elements' outer s, or in no orbital, as between the atoms. Most metals' empty p shells aren't projected on, so their neighbours' counts and shares take in part of that weight.", "The empty d shell of Ca is projected on for the shares, and not for the counts.", "The d shell of Ca is wide enough to take in part of the neighbours' states, so its weight at the Fermi level can be too high.", "These states are calculated without spin–orbit coupling, which would split In 5p and Pt 5d."], "structure": {"cell": {"a": 16.588, "b": 4.461, "c": 10.053, "beta": 122.48}, "sites": [["Ca", "2a", 0, 0, 0], ["Ca", "4i", 0.3059, 0, 0.2958], ["Pt", "4i", 0.1177, 0, 0.8353], ["Pt", "4i", 0.3367, 0, 0.7231], ["In", "2c", 0, 0, 0.5], ["In", "4i", 0.1624, 0, 0.4311], ["In", "4i", 0.3165, 0, 0.9706], ["In", "4i", 0.4969, 0, 0.7141]], "relaxed_in": "r²SCAN", "starting_structure": "a calculated one from the Alexandria database"}, "values": {"filled_shells": {"Pt 5d": {"electrons_per_atom": 9.2, "centre_eV": -3.23, "lower_mark_eV": -4.4, "upper_mark_eV": -2.0}, "In 5s": {"electrons_per_atom": 1.2, "centre_eV": -5.84, "lower_mark_eV": -8.7, "upper_mark_eV": -1.5}, "In 5p": {"electrons_per_atom": 2.3, "centre_eV": -3.22, "lower_mark_eV": -7.1, "upper_mark_eV": -0.5}}, "states_at_the_fermi_level_per_eV_per_atom": 0.38, "mean_states_per_eV_per_atom_in_ranges_from_the_fermi_level": {"−1.5 to 0 eV": 0.42, "−0.3 to 0 eV": 0.38, "0 to 0.3 eV": 0.42, "0 to 1.5 eV": 0.39}, "shares_at_the_fermi_level_percent": {"In 5p": 51, "Ca 3d": 16, "Pt 5d": 16, "In 5s": 7, "the rest": 9}, "states_at_the_fermi_level_per_eV_per_atom_of_its_element": {"Ca 3d": 0.3, "Pt 5d": 0.22, "In 5s": 0.056, "In 5p": 0.39}}, "ground_state": {"method": "r²SCAN", "program": "our DFT code", "energy_above_hull_meV_per_atom": 49, "magnetic_order": "none"}, "notes_on_the_results": {"notes": ["Within 1.5 eV of the Fermi level the density of states, per eV and atom and averaged over about 0.1 eV, is highest (0.46) at −0.35 eV. Within 1.5 eV of the Fermi level it is lowest (0.35) at +1.15 eV."]}, "run_times": {"this_property": ["Our DFT code, r²SCAN single point with density of states, 2 runs (14 atoms, 9×9×9 k-mesh, 16×16×16 k-mesh for the density of states): 2.7 to 3.6 min each on 16 vCPUs (AMD EPYC).", "Of these, the runs added for the analysis of the shells (methods run: r²SCAN) used 58 vCPU-minutes.", "Of these, the runs added for the analysis of the Fermi level (methods run: r²SCAN) used 44 vCPU-minutes.", "A calculation may also rest on runs that weren't added for it."]}}